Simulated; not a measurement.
{"formula": "YOF", "space_group": "R-3m", "property": "a dopant's or impurity's charge states, levels and formation energy", "of": {"defect": "Br on F's site"}, "series": ["Guests on F's site in YOF (R-3m)", "Br on F's site in different crystals"], "results": {"r²SCAN": {"method": {"name": "r²SCAN supercell at one k-point, searched from several starting structures in PBEsol, corrected for its size, and set against HSE06's band edges, with the energies of the states that are stable or nearly so from a larger supercell of 132 atoms", "program": "VASP 6.6.1 for the supercells and the alignment of the band edges, and our DFT code for the host's permittivities, gap in HSE06 and competing phases, with our own scripts for the search, the relaxations and the size correction", "known_error": "As it's run here, against 16 measured levels of s and p elements on a site (12 in Si or Ge), this method was 0.09 eV off on average, or 7% of the gap (34% at worst), where guessing mid-gap is 31% off. That passed our mark. It gave no value for 2 more. The tests of the method as it's run here weren't blind: the calculation, and our rules for which values count, were refined after results on those cases had been seen, though nothing was fitted to them. Localised holes have come out as much as 0.8 eV too deep, which for Zn in Ga₂O₃ was 108% of the measured depth. Formation energies were checked only for 8 interstitial 3d metals in Si, and were 0.43 eV (16%) from measured ones on average, and mostly too low.", "formation_energies": "They are VASP's, all lowered by 0.08 eV, which is our DFT code's difference from it on single points at a charge of 0, each with its own elements. That is because VASP's PAW files here are lighter."}, "values": {"host_band_gap_in_HSE06_eV": 6.64, "stable_charges": [2, 1, 0], "further_charges_may_be_stable": true, "transition_levels": [{"charges": "+2/+1", "above_valence_band_eV": null, "below_conduction_band_eV": null}, {"charges": "+1/0", "rests_on": "the carrier's orbital in the distorted cell without it, which avoids self-interaction", "above_valence_band_eV": 1.32, "below_conduction_band_eV": 5.32, "kind": "hole localised at the defect"}], "formation_energy_with_fermi_level_at_valence_band_top_eV": {"+2": 1.12, "+1": 1.89, "0": 3.21}, "formation_energy_with_fermi_level_in_mid_gap_eV": 3.21, "growth_for_these_energies": {"favours_the_defect": "most", "chemical_potentials_from_elements_at_0_K_eV": {"Br": -3.09, "F": -6.04}, "in_equilibrium_with": ["solid YOBr from the Materials Project"]}, "unpaired_electrons": {"+2": 0, "+1": 1, "0": 0}, "capture_of_a_carrier": {"charge_before": 1, "captures": "electron", "zero_phonon_line_eV": 5.32, "relaxation_energy_eV": 1.49, "mean_phonon_energy_meV": 42, "huang_rhys_factor": 35.5, "classical_barrier_to_nonradiative_capture_eV": 2.47, "emission_width_at_300_K_eV": 0.72}}, "bader_charges": {"method": "Bader's partition of r²SCAN's density in our DFT code, on VASP's structures and spins, in units of e. They are usually much smaller than formal charges.", "by_the_cell's_charge": {"+2": {"guest": 0.2, "atom_that_it_replaces": -0.85, "nearest_neighbours": [{"element": "O", "count": 2, "mean_charge": -1.21, "in_the_perfect_crystal": -1.44}]}, "0": {"guest": -0.67, "atom_that_it_replaces": -0.85, "nearest_neighbours": [{"element": "Y", "count": 4, "mean_charge": 2.22, "in_the_perfect_crystal": 2.29}, {"element": "O", "count": 3, "mean_charge": -1.43, "in_the_perfect_crystal": -1.44}, {"element": "F", "count": 3, "mean_charge": -0.85, "in_the_perfect_crystal": -0.85}]}, "−2": {"guest": -0.69, "atom_that_it_replaces": -0.85, "nearest_neighbours": [{"element": "Y", "count": 4, "mean_charge": 2.05, "in_the_perfect_crystal": 2.29}, {"element": "O", "count": 3, "mean_charge": -1.45, "in_the_perfect_crystal": -1.44}, {"element": "F", "count": 3, "mean_charge": -0.85, "in_the_perfect_crystal": -0.85}]}}}, "second_code": {"method": "Our DFT code repeated the stable states in r²SCAN as single points on VASP's structures and spins, with its own PAW files and its own energies of the elements. It then searched each for a lower electronic state, with the spin free and the atoms held. The structures, the band edges, any change in a larger supercell and any hydrogen-like estimate are taken from the first calculation, so those aren't checked. For a localised carrier only the closed shell at its structure was repeated, since its energy is taken from that.", "levels_above_valence_band": {"(+1/0)": {"VASP_eV": 1.32, "dft_eV": 1.31, "difference_as_percent_of_the_gap": -0.2}}, "formation_energy_from_the_elements_in_mid_gap": {"VASP_eV": 6.23, "dft_eV": 6.16, "difference_as_percent": -1.2}, "search_by_charge": {"+2": "It found no state more than 0.05 eV lower.", "0": "It found no state more than 0.05 eV lower.", "−2": "It found no state more than 0.05 eV lower."}}}, "HSE06": {"method": {"name": "HSE06 supercell at one k-point, with the atoms relaxed from where r²SCAN left them after a search in PBEsol, and also from where the other hybrid did, and corrected for its size, with r²SCAN's changes of energy in a larger supercell of 132 atoms", "program": "Our DFT code, after the semilocal runs in VASP 6.6.1, with our own scripts for the search, the relaxations and the size correction", "known_error": "As it's run here, against 18 measured levels of s and p elements on a site (13 in Si or Ge), this method was 0.08 eV off on average, or 9% of the gap (36% at worst), and mostly too high, where guessing mid-gap is 32% off. That passed our mark. The tests of the method as it's run here weren't blind: the calculation, and our rules for which values count, were refined after results on those cases had been seen, though nothing was fitted to them. It usually binds a localised hole less deeply than the study in r²SCAN does."}, "values": {"host_band_gap_eV": 6.64, "stable_charges": null, "transition_levels": [{"charges": "+2/0", "above_valence_band_eV": 1.06, "below_conduction_band_eV": 5.58}, {"charges": "0/-2", "above_valence_band_eV": null, "below_conduction_band_eV": null}]}}, "DD-RSH-CAM": {"method": {"name": "DD-RSH-CAM supercell at one k-point, with the atoms relaxed from where r²SCAN left them after a search in PBEsol, and also from where the other hybrid did, and corrected for its size, with r²SCAN's changes of energy in a larger supercell of 132 atoms", "program": "Our DFT code, after the semilocal runs in VASP 6.6.1, with our own scripts for the search, the relaxations and the size correction", "known_error": "As it's run here, against 16 measured levels of s and p elements on a site (13 in Si or Ge), this method was 0.10 eV off on average, or 10% of the gap (42% at worst), and mostly too high, where guessing mid-gap is 31% off. That passed our mark. It gave no value for 2 more. The tests of the method as it's run here weren't blind: the calculation, and our rules for which values count, were refined after results on those cases had been seen, though nothing was fitted to them. Localised holes have come out over 1 eV too deep, which for Li in MgO is over 150% of the measured depth."}, "values": {"host_band_gap_eV": 8.52, "stable_charges": null, "transition_levels": [{"charges": "+4/+3", "above_valence_band_eV": 0.75, "below_conduction_band_eV": 7.77}, {"charges": "+3/+2", "above_valence_band_eV": 1.19, "below_conduction_band_eV": 7.33}, {"charges": "+2/+1", "above_valence_band_eV": 2.09, "below_conduction_band_eV": 6.43}, {"charges": "+1/0", "above_valence_band_eV": 2.23, "below_conduction_band_eV": 6.29}, {"charges": "0/-2", "above_valence_band_eV": null, "below_conduction_band_eV": null}], "capture_of_a_carrier": {"charge_before": 1, "captures": "electron", "zero_phonon_line_eV": 6.29, "relaxation_energy_eV": 1.8, "mean_phonon_energy_meV": 41, "huang_rhys_factor": 43.7, "classical_barrier_to_nonradiative_capture_eV": 2.81, "emission_peak_if_radiative_eV": 4.49, "emission_width_at_300_K_eV": 0.79}}}}, "formation_energy_from_the_elements_in_mid_gap": {"about": "The guest comes from its element at 0 K, and any atom that it replaces returns to its own, so no compound limits their chemical potentials. The Fermi level is in the middle of HSE06's gap, and each method has its own lowest charge there. The elements have r²SCAN's structures and magnetic orders in each method, but for weak moments and moves worth under 0.05 eV, and any change that r²SCAN found in a larger supercell is added in each. Unless it's noted otherwise, the r²SCAN and rev-vdW-DF2 values are VASP's, shifted by our DFT code's difference from it on single points in r²SCAN. The HSE06 value comes from the same code and supercells as its levels, with no dispersion forces. The rev-vdW-DF2 value comes from single points in VASP on r²SCAN's structures and spins, at each charge within 0.5 eV of the lowest in r²SCAN. HSE06's and rev-vdW-DF2's formation energies haven't been checked against measurements.", "r²SCAN": {"program": "VASP, shifted towards our DFT code", "charge": 0, "energy_eV": 6.16}, "HSE06": {"program": "our DFT code", "charge": 0, "energy_eV": 5.91, "by_charge_with_fermi_level_at_valence_band_top_eV": {"+2": 3.78, "0": 5.91}}, "rev-vdW-DF2": {"program": "VASP, shifted towards our DFT code", "charge": 0, "energy_eV": 5.99}, "agreement": {"on_the_sign": "they agree", "spread_eV": 0.25, "spread_as_percent_of_the_mean_size": 4}}, "explaining_quantities": {"about": "These are for the first supercell, and the charges that came out stable, except those whose energy is only an estimate. Each functional relaxes from the last one's structure, and stops once it's predicted to gain under 8 meV more (16 in r²SCAN, after its first step), so distances may be a few hundredths of an Å off its own minimum, or still the last one's. One k-point can split bonds that should be equal, by as much as 6% for a soft centre in a narrow gap, and so a splitting of that size doesn't show a real distortion. A guest's move off its site may be false too. Orbitals are Kohn–Sham ones at the supercell's one k-point, which misses the band edges, and count from that functional's own valence-band top with no correction for the cell's charge, so they aren't transition levels. The nearest atoms needn't all be bonded.", "host_band_edges_on_r²SCAN's_structure_with_the_mean_potentials_aligned": {"r²SCAN": {"valence_band_top_eV": 0.0, "conduction_band_bottom_eV": 5.5}, "HSE06": {"valence_band_top_eV": -0.74, "conduction_band_bottom_eV": 5.89}}, "host_static_permittivity_in_r²SCAN_principal_values": [11.8, 12.6, 12.6], "r²SCAN": {"moments_and_shares": "within VASP's atomic spheres", "nearest_atoms_of_the_replaced_atom_Å": {"Y": [2.42, 2.43, 2.43, 2.43], "F": [2.58, 2.58, 2.58], "O": [2.72, 2.72, 2.72]}, "by_charge": {"+2": {"nearest_atoms_Å": {"O": [2.03, 2.07], "F": [2.52, 2.55, 2.62, 2.64, 2.72], "Y": [2.8, 2.83, 2.87]}, "guest_off_its_site_Å": 1.97, "largest_move_of_a_host_atom_Å": 0.38, "the_cell's_moment_μB": 0, "highest_filled_orbital": {"eV": -0.05, "percent_on_the_guest": 4}, "lowest_empty_orbital": {"eV": 3.53, "percent_on_the_guest": 38}}, "+1": {"nearest_atoms_Å": {"O": [2.5, 2.93, 2.95], "Y": [2.64, 2.64, 2.68, 2.85], "F": [2.66, 2.67, 2.82]}, "guest_off_its_site_Å": 0.35, "largest_move_of_a_host_atom_Å": 0.33, "percent_of_the_trapped_carrier_on_the_guest": 20}, "0": {"no_atom_moved_in_this_functional": true, "nearest_atoms_Å": {"Y": [2.6, 2.68, 2.68, 2.69], "F": [2.69, 2.7, 2.7], "O": [2.87, 2.88, 2.9]}, "guest_off_its_site_Å": 0.17, "largest_move_of_a_host_atom_Å": 0.34, "the_cell's_moment_μB": 0, "highest_filled_orbital": {"eV": 0.25, "percent_on_the_guest": 15}, "lowest_empty_orbital": {"eV": 5.51, "percent_on_the_guest": 0}}, "-2": {"is_settled": false, "nearest_atoms_Å": {"Y": [2.64, 2.67, 2.69, 2.77], "F": [2.69, 2.71, 2.71], "O": [2.87, 2.89, 3.02]}, "guest_off_its_site_Å": 0.3, "largest_move_of_a_host_atom_Å": 0.52, "the_cell's_moment_μB": 0, "highest_filled_orbital": {"eV": 4.46, "percent_on_the_guest": 0}, "lowest_empty_orbital": {"eV": 5.58, "percent_on_the_guest": 0}}}}, "HSE06": {"moments_and_shares": "Hirshfeld's and Voronoi's, in our DFT code", "nearest_atoms_of_the_replaced_atom_Å": {"Y": [2.43, 2.43, 2.43, 2.43], "F": [2.59, 2.59, 2.59], "O": [2.72, 2.72, 2.72]}, "by_charge": {"+2": {"is_settled": false, "nearest_atoms_Å": {"O": [1.99, 2.03], "F": [2.53, 2.56, 2.62, 2.63, 2.72], "Y": [2.8, 2.83, 2.88]}, "guest_off_its_site_Å": 1.97, "largest_move_of_a_host_atom_Å": 0.43, "the_cell's_moment_μB": 0, "highest_filled_orbital": {"eV": -0.03, "percent_on_the_guest": 18}, "lowest_empty_orbital": {"eV": 5.13, "percent_on_the_guest": 37}}, "0": {"is_settled": false, "nearest_atoms_Å": {"Y": [2.62, 2.67, 2.68, 2.68], "F": [2.71, 2.71, 2.72], "O": [2.87, 2.88, 2.9]}, "guest_off_its_site_Å": 0.15, "largest_move_of_a_host_atom_Å": 0.35, "the_cell's_moment_μB": 0, "highest_filled_orbital": {"eV": 0.28, "percent_on_the_guest": 19}, "lowest_empty_orbital": {"eV": 6.64, "percent_on_the_guest": 1}}, "-2": {"is_settled": false, "nearest_atoms_Å": {"Y": [2.63, 2.68, 2.7, 2.78], "F": [2.69, 2.72, 2.72], "O": [2.87, 2.89, 3.02]}, "guest_off_its_site_Å": 0.3, "largest_move_of_a_host_atom_Å": 0.5, "the_cell's_moment_μB": 0, "highest_filled_orbital": {"eV": 5.02, "percent_on_the_guest": 0}, "lowest_empty_orbital": {"eV": 6.71, "percent_on_the_guest": 1}}}}, "DD-RSH-CAM": {"moments_and_shares": "Hirshfeld's and Voronoi's, in our DFT code", "nearest_atoms_of_the_replaced_atom_Å": {"Y": [2.43, 2.43, 2.43, 2.43], "F": [2.59, 2.59, 2.59], "O": [2.72, 2.72, 2.72]}, "by_charge": {"+4": {"is_settled": false, "nearest_atoms_Å": {"O": [1.69, 1.69], "F": [2.45, 2.55, 2.66, 2.93, 3.29], "Y": [2.68, 2.81, 2.92]}, "guest_off_its_site_Å": 1.38, "largest_move_of_a_host_atom_Å": 1.28, "the_cell's_moment_μB": 0, "highest_filled_orbital": {"eV": -0.01, "percent_on_the_guest": 0}, "lowest_empty_orbital": {"eV": 5.34, "percent_on_the_guest": 35}}, "+3": {"is_settled": false, "nearest_atoms_Å": {"O": [1.88, 1.91], "F": [2.52, 2.55, 2.69, 2.7, 2.85], "Y": [2.77, 2.82, 2.85]}, "guest_off_its_site_Å": 1.76, "largest_move_of_a_host_atom_Å": 0.66, "the_cell's_moment_μB": 1, "moment_on_the_guest_μB": 0.15, "highest_filled_orbital": {"eV": -0.06, "percent_on_the_guest": 3}, "lowest_empty_orbital": {"eV": 3.87, "percent_on_the_guest": 23}}, "+2": {"is_settled": false, "nearest_atoms_Å": {"O": [1.98, 2.01], "F": [2.55, 2.58, 2.63, 2.64, 2.72], "Y": [2.8, 2.83, 2.9]}, "guest_off_its_site_Å": 1.98, "largest_move_of_a_host_atom_Å": 0.46, "the_cell's_moment_μB": 0, "highest_filled_orbital": {"eV": 0.03, "percent_on_the_guest": 27}, "lowest_empty_orbital": {"eV": 7.33, "percent_on_the_guest": 36}}, "+1": {"is_settled": false, "nearest_atoms_Å": {"O": [2.53, 2.94, 2.97], "Y": [2.65, 2.65, 2.69, 2.85], "F": [2.68, 2.71, 2.87]}, "guest_off_its_site_Å": 0.36, "largest_move_of_a_host_atom_Å": 0.35, "the_cell's_moment_μB": 1, "moment_on_the_guest_μB": 0.13, "highest_filled_orbital": {"eV": 0.22, "percent_on_the_guest": 21}, "lowest_empty_orbital": {"eV": 5.02, "percent_on_the_guest": 14}}, "0": {"is_settled": false, "nearest_atoms_Å": {"Y": [2.63, 2.69, 2.7, 2.7], "F": [2.72, 2.72, 2.72], "O": [2.88, 2.89, 2.91]}, "largest_move_of_a_host_atom_Å": 0.36, "the_cell's_moment_μB": 0, "highest_filled_orbital": {"eV": 0.34, "percent_on_the_guest": 24}, "lowest_empty_orbital": {"eV": 8.53, "percent_on_the_guest": 1}}, "-2": {"is_settled": false, "nearest_atoms_Å": {"Y": [2.62, 2.69, 2.71, 2.8], "F": [2.71, 2.73, 2.74], "O": [2.89, 2.91, 3.04]}, "guest_off_its_site_Å": 0.32, "largest_move_of_a_host_atom_Å": 0.52, "the_cell's_moment_μB": 0, "highest_filled_orbital": {"eV": 5.73, "percent_on_the_guest": 0}, "lowest_empty_orbital": {"eV": 8.6, "percent_on_the_guest": 1}}}}}, "structure": {"host": {"relaxed_in": "r²SCAN", "relaxed_by": "our DFT code", "cell": {"a": 3.796, "c": 18.899}, "sites": [["Y", "6c", 0, 0, 0.2415], ["O", "6c", 0, 0, 0.1213], ["F", "6c", 0, 0, 0.3695]], "starting_structure": "a measured one from the Crystallography Open Database"}, "defect_in_r²SCAN": {"supercell_vectors_Å": [[7.592, -6.575, 0.0], [-7.592, -2.192, 6.3], [-1.898, -7.671, -6.3]], "the_16_nearest_atoms_from_the_guest_by_charge_Å": {"+2": [["O", -0.14, 0.07, 2.02], ["O", -0.16, 0.08, -2.06], ["F", -0.24, -2.39, -0.76], ["F", 1.85, 1.54, -0.83], ["F", -2.3, -1.09, 0.63], ["F", -0.28, 2.55, 0.63], ["F", -2.29, 1.21, -0.83], ["Y", 1.76, 1.44, 1.63], ["Y", -0.4, -2.27, 1.65], ["Y", 1.78, -1.05, -1.99], ["Y", -2.22, 1.29, 1.58], ["Y", -0.23, 2.47, -1.82], ["Y", -2.27, -1.02, -1.82], ["F", 3.39, -1.89, -0.64], ["O", 1.62, -3.05, 2.07], ["O", 3.46, 0.11, 2.07]], "+1": [["O", 1.58, 0.92, 1.7], ["Y", 1.77, -1.5, 1.26], ["Y", -0.42, 2.29, 1.26], ["F", -0.36, 2.15, -1.51], ["F", 1.76, -1.44, -1.41], ["Y", -0.35, -0.14, -2.66], ["F", -2.16, -1.2, -1.35], ["Y", -2.24, -1.3, 1.19], ["O", -0.28, -2.37, 1.7], ["O", -2.2, 0.95, 1.72], ["F", 1.5, 3.09, 0.1], ["F", 3.44, -0.22, 0.12], ["O", 1.58, 0.9, -2.98], ["O", -0.27, -2.33, -3.0], ["F", -2.19, 3.12, 0.06], ["F", 1.66, -3.49, 0.12]], "0": [["Y", -0.04, 0.01, -2.6], ["Y", 1.99, -1.18, 1.37], ["Y", -0.03, 2.31, 1.37], ["Y", -2.01, -1.16, 1.36], ["F", 2.0, -1.19, -1.36], ["F", -0.04, 2.31, -1.39], ["F", -2.03, -1.12, -1.38], ["O", -0.02, -2.19, 1.85], ["O", 1.89, 1.1, 1.87], ["O", -1.93, 1.1, 1.87], ["O", 1.86, 1.09, -2.91], ["O", 0.0, -2.17, -2.91], ["O", -1.93, 1.1, -2.94], ["F", 1.81, 3.25, 0.2], ["F", 3.73, -0.06, 0.21], ["F", -1.91, -3.22, 0.18]], "-2, not settled": [["Y", -0.39, -0.02, -2.62], ["Y", 1.92, -1.17, 1.45], ["F", -2.19, -1.1, -1.12], ["Y", -0.15, 2.27, 1.45], ["F", 2.12, -1.34, -1.03], ["F", -0.18, 2.4, -1.25], ["Y", -2.1, -1.13, 1.41], ["O", 1.77, 1.09, 1.98], ["O", -0.14, -2.15, 1.92], ["O", -2.04, 1.09, 1.95], ["O", 1.7, 1.04, -2.77], ["O", 0.0, -2.17, -2.73], ["F", 3.64, 0.02, 0.33], ["F", 1.71, 3.25, 0.27], ["O", -2.13, 1.28, -2.77], ["F", 1.76, -3.32, 0.39]]}}}, "notes": {"on all the methods": ["Charges from +4 to −2 were calculated, in a supercell of 66 atoms whose images lie 10.0 Å apart. There, at one mean-value k-point, away from Γ, VASP relaxed 93 defect structures with PBEsol, and then, with r²SCAN, the best at each charge that the defect held. A relaxation stops, often at its first step in the second functional, once it is predicted to gain under 4 meV more in the first or 8 meV in the second (16 after its first step), and that gain is counted. One that runs out of steps may have up to 50 meV left. The size correction (after Kumagai and Oba) uses a static permittivity of 11.8 to 12.6 by axis. Of the structures in PBEsol, 52 began from random distortions, at charges of +2, +1, 0, −1 and −2. Where PBEsol left other forms near the best there, the lowest few were relaxed in r²SCAN too. Last, seven in PBEsol began from the best structure of a nearby charge. That stage found no clearly lower state that is counted. Since the first supercell's size can decide between close structures, one more of them, at a charge of −2, was relaxed in r²SCAN in a larger one too. For the charge −2 such a structure lies 0.10 eV (2% of HSE06's gap) below the earlier choice there, and about level with it in the first supercell. It takes that one's place in both cells. A structure that was replaced didn't go on to the hybrids, in which it could be the lower.", "At a charge of +2 it has moved so far that it is really an interstitial beside a vacancy.", "An electron that might trap itself beside it wasn't sought.", "Only the nearest neighbours are listed, so longer bonds may be left out.", "Every value leaves out spin–orbit coupling, which in r²SCAN hardly changes the host's gap.", "The host was relaxed with its symmetry kept. On a coarser k-mesh that both codes took, VASP's gap with the supercell's PAW files differs from our DFT code's in HSE06 by −0.002 eV (+0.0%), and in DD-RSH-CAM by +0.013 eV (+0.2%).", "DD-RSH-CAM's share of exact exchange comes from the electronic permittivity in r²SCAN, and wasn't made self-consistent. Fitted to the screening in the random-phase approximation on r²SCAN's bands, its inverse range is 1.47 Å⁻¹.", "The search can still miss a lower structure. In 91 settled defects of a random sample, twelve further random starting structures at each charge that they held lowered the least energy at some Fermi level by over 0.1 eV in 11, in r²SCAN's first supercell. The median of those falls was 0.4 eV (17% of the gap), and the largest 1.9 eV. Counting unstable charges too, 27 of 424 states fell by over 0.1 eV. This record's values include no such further random structures.", "To scale any error here, 0.1 eV is 1.5% of this crystal's gap in HSE06. The tests and other runs of ours that the methods' notes cite mostly used earlier builds of the programs."], "on r²SCAN": ["Aligned by the mean electrostatic potential, HSE06's valence-band top lies 0.74 eV below r²SCAN's, and its conduction-band bottom 0.39 eV above r²SCAN's, whose gap is 5.50 eV with the supercell's settings. Unless it is said below, a deep level stays put while those edges move, so its depth changes by that edge's shift.", "With r²SCAN, VASP also relaxed the states that are stable or nearly so in a larger supercell, of 132 atoms whose images lie 12.8 Å apart, and corrected them likewise. That changed their energies by +0.07 eV at +2, 0.00 eV at +1 with the hole trapped, −0.05 eV at +1 with the hole trapped in another way, −0.10 eV at 0, −0.05 eV at −1 and −0.09 eV at −2. The results include those changes, while the structures and the relaxation that follows a capture are the first cell's. Any other charge takes the change of the nearest one that was repeated without a trapped carrier, or of that one's earlier structure where the larger cell chose another. Counting from the valence-band top, and with the structures that the larger cell chose, the first cell alone gave (+2/+1) unsettled at 0.86 eV; (+1/0) at 1.41 eV; (0/−1) at 6.05 eV; (−1/−2) at 6.11 eV. Not all of that is settled. A still larger cell might move the formation energy by up to as much again, either way.", "The level (+2/+1) isn't settled, since if the localised hole comes out too deep, it comes out too near the valence band. The crossing (+2/0) doesn't depend on that, and lies 1.05 eV above the valence-band top. At the level (+1/0) the hole is localised on a single O (one with 4 Y neighbours). Its energy is taken from the orbital that it empties, in the distorted cell with that orbital filled, since r²SCAN would spread it out, and moves with the valence-band top from r²SCAN to HSE06.", "At a charge of 0, it has 4 Y at 2.60 to 2.69 Å, 3 F at 2.70 Å and 3 O at 2.87 to 2.90 Å, where F had 4 Y at 2.43 Å, 3 F at 2.58 Å and 3 O at 2.72 Å. At a charge of +2, it has 2 O at 2.03 to 2.07 Å and 2 F at 2.54 Å, where F had 4 Y at 2.43 Å, 3 F at 2.58 Å and 3 O at 2.72 Å (of which 4 Y are now 2.80 to 4.48 Å away, 2 O are now 4.03 Å away and 1 F is now 3.93 Å away), and lies 2.0 Å off the site. At a charge of −2, it has 4 Y at 2.64 to 2.77 Å, 3 F at 2.70 Å and 3 O at 2.87 to 3.02 Å, where F had 4 Y at 2.43 Å, 3 F at 2.58 Å and 3 O at 2.72 Å, and lies 0.3 Å off the site. At a charge of +1 the defect has the localised hole. 55% of its orbital is on one O, with 20% on one Br and 6% on another O nearby. The first O's 4 bonds to Y, of 2.21 to 2.33 Å, lengthen by between 0.10 and 0.14 Å. Farther out, one Br at 2.88 Å moves most, by 0.34 Å inwards.", "At a charge of +1 the defect can capture an electron from the conduction-band bottom, which frees 5.32 eV. Of that relaxation, 0.43 eV is the correction for the cell's size, mostly for the ions' polarisation beyond it. The motion and its forces are only those within the cell. By the forces that set off that motion, the phonons' mean energy is 42 meV, and so the Huang–Rhys factor is 35. That makes the band 0.59 eV wide at half its height in the cold, and 0.72 eV at 300 K. The two states' parabolas cross 2.5 eV up, which is the classical barrier to capture without light. Any error in HSE06's gap passes into these energies. Stiff modes rule the phonons' mean energy, so the Huang–Rhys factor is a lower bound. The electron is taken from its band's edge, though by this method it first traps itself in this crystal, by perhaps 0.66 eV, which would lower the zero-phonon line by as much. In our tests of an earlier version of this method in GaN, emission peaks were 0.15 to 0.9 eV too low, or 4 to 26% of its gap.", "At a charge of −2, but for the move of the conduction-band bottom to HSE06's, electrons are bound hardly more deeply than in the perfect crystal, if at all, and may lie on the host. So that charge isn't counted. By this method a hole also traps itself in the perfect crystal, by 0.97 eV, so no more than the rest of its depth binds it to the defect. Whether a charge more negative than 0 is stable isn't known, since that turns on an energy that this method can't give.", "These numbers aren't settled, and are only for information. With the Fermi level at the valence-band top, the formation energy came out at 9.31 eV at a charge of −1 and 15.39 eV at −2. Counted from the valence-band top, the runs put the level (+2/+1) at 0.77 eV and the level (0/−2) at 6.09 eV.", "Br₂, F₂ and O₂ are taken as no richer than at 1000 K and 1 bar, and all else is at 0 K.", "The charge +1 is stable by only 0.27 eV, which is within this method's error, so it may not be stable at all. HSE06 often makes so wide a gap too narrow, by a few tenths of an eV or, in the widest, by over 2 eV, so levels may lie further from one edge or both than is given, and one just inside the true gap may be missed. The edges' error also passes into the formation energies of charged states, and of those with a shallow or localised carrier.", "The chemical potentials rest on energies at 0 K in r²SCAN, by our DFT code, of the elements, the host and any competing phases, each relaxed within its symmetry and searched for lower magnetic states in small cells. Those phases were picked from lists of known and predicted crystals by earlier calculations and learned potentials' estimates, so one may have been missed. Unmeasured cells that seem to be only the host with a little of the guest weren't counted.", "The formation energy depends only on the difference between the two chemical potentials, and other pairs may give the same.", "The potentials depend on a compound of which our lists have no measured structure. If it isn't really so stable, the defect would usually cost less.", "Between the charges 0 and −2 this Br's Bader charge changes by only 0.02 e, so the carriers that make that difference probably lie mostly on the host's atoms."], "on HSE06": ["Our DFT code then relaxed the perfect cell and ten of the defect's structures in HSE06, on the same lattice. The perfect cell's atoms moved by up to 0.01 Å, which gained 0.02 eV, and the defect's structures were given the same moves beforehand. The valence-band top and the gap of 6.64 eV are HSE06's by our DFT code for the crystal's own cell, whose atoms were relaxed likewise, but on a k-mesh and with its symmetry kept. That hardly changed the gap.", "The study in r²SCAN has these doubts. At a charge of −2, but for the move of the conduction-band bottom to HSE06's, electrons are bound hardly more deeply than in the perfect crystal, if at all, and may lie on the host. So that charge isn't counted. By this method a hole also traps itself in the perfect crystal, by 0.97 eV, so no more than the rest of its depth binds it to the defect. Whether a charge more negative than 0 is stable isn't known, since that turns on an energy that this method can't give. The hybrid started only from its structures and what those became in the other hybrid, so a level beside a charge of −2 isn't settled here either.", "At each structure's end our DFT code searched for a lower electronic state, with the net spin free. The atoms were held in that search, so it can miss a state that is lower only once they have moved. For the states that count it found none more than 0.03 eV lower.", "At a charge of +4 the defect was also relaxed from the structure and spin that it has in DD-RSH-CAM, which gave the state that counts, whose gain on relaxing is from there. At a charge of +3 the defect was also relaxed from the structure and spin that it has in DD-RSH-CAM, which gave the state that counts, whose gain on relaxing is from there.", "With r²SCAN, VASP also relaxed the states that are stable or nearly so in a larger supercell, of 132 atoms whose images lie 12.8 Å apart, and corrected them likewise. That changed their energies by +0.07 eV at +2, −0.05 eV at +1, −0.10 eV at 0, −0.05 eV at −1 and −0.09 eV at −2. HSE06 wasn't run in that cell, and its energies at those charges are given the same changes. Any other charge takes the change of the nearest one that was repeated without a trapped carrier, or of that one's earlier structure where the larger cell chose another. Where its own hole is spread and not trapped, that state takes the change of the one without it.", "As the Fermi level rises through the gap, the defect's charge seems to go from +2 to 0, then −2. (+2/0) lies 1.06 eV above the valence-band top and 5.58 eV below the conduction-band bottom. It takes more than one electron at once (negative U), and there the charge +1 lies 0.16 eV higher. (0/−2) isn't settled, and came out 6.15 eV above the valence-band top and 0.49 eV below the conduction-band bottom. It takes more than one electron at once, but there the charge −1 lies 0.02 eV higher, so near that a negative U isn't shown.", "Counting from the valence-band top, the study from r²SCAN's energies, in the same gap, has (+2/+1) unsettled at 0.77 eV; (+1/0) at 1.32 eV; (0/−2) at 6.09 eV. That study's energy at a charge of +1 isn't plain r²SCAN's, whose self-interaction tends to spread a carrier. The trapped hole's energy is taken from its orbital, as calculated in the same structure without that carrier. Not all of that study's levels are settled.", "At a charge of 0, it has 4 Y at 2.62 to 2.68 Å, 3 F at 2.71 Å and 3 O at 2.87 to 2.90 Å, where F had 4 Y at 2.43 Å, 3 F at 2.59 Å and 3 O at 2.72 Å. At a charge of +2, it has 2 O at 1.99 to 2.03 Å and 2 F at 2.55 Å, where F had 4 Y at 2.43 Å, 3 F at 2.59 Å and 3 O at 2.72 Å (of which 4 Y are now 2.80 to 4.48 Å away, 2 O are now 4.04 Å away and 1 F is now 3.93 Å away), and lies 2.0 Å off the site. At a charge of −2, it has 4 Y at 2.63 to 2.78 Å, 3 F at 2.69 to 2.72 Å and 3 O at 2.87 to 3.02 Å, where F had 4 Y at 2.43 Å, 3 F at 2.59 Å and 3 O at 2.72 Å, and lies 0.3 Å off the site.", "At a charge of +4 it can rearrange, but the best such structure that was found misses being stable by 0.56 eV where it comes nearest: it has 2 O at 1.72 Å and 2 F at 2.46 to 2.53 Å, where F had 4 Y at 2.43 Å, 3 F at 2.59 Å and 3 O at 2.72 Å (of which 4 Y are now 2.68 to 3.78 Å away, 2 O are now 3.38 to 3.51 Å away and 1 F is now 3.43 Å away), and lies 1.3 Å off the site, and one O atom has moved 1.3 Å towards the defect's site.", "The defect's own relaxation in HSE06 gained 0.05 eV at +4, 0.03 eV at +3, 0.03 eV at +2, 0.01 eV at +1, 0.00 eV at 0, 0.01 eV at −1 and 0.02 eV at −2. With self-interaction taken out, the study in r²SCAN traps a hole 1.32 eV from the valence-band top, at a charge of +1. Methods can differ by half an eV or more on such a carrier, even on one structure.", "The following capture's numbers are only for information, and aren't settled, since one of its two states isn't counted as stable. At a charge of +2 the defect can capture an electron from the conduction-band bottom, which frees 5.42 eV. Of that relaxation, 0.42 eV is the correction for the cell's size, mostly for the ions' polarisation beyond it. The motion and its forces are only those within the cell. An atom moves by 1.5 Å or more, even to the nearest copy of the final structure. By the forces that set off that motion, the phonons' mean energy is 53 meV, and so the Huang–Rhys factor is 73. That makes the band 1.06 eV wide at half its height in the cold, and 1.21 eV at 300 K. The two states' parabolas cross 0.16 eV up, which is the classical barrier to capture without light. Any error in HSE06's gap passes into these energies. The two charges' structures weren't found in matching places and orientations, and copies that are alike in the crystal can differ in energy in this supercell at its one k-point. So the final state was relaxed again from its copy nearest the initial structure, and ended 0.05 eV higher. The relaxation above is to the state as first found, and is unsure by at least that difference, which is 1% of it. This capture is at the level (+2/+1), 1.22 eV above the valence-band top and 5.42 eV below the conduction-band bottom. That isn't among the levels above, since the state at a charge of +1 misses being stable by 0.16 eV where it comes nearest. In that state, with one unpaired electron and 63% of the atoms' spin on one O, it has 3 O at 2.47 to 2.95 Å, 4 Y at 2.64 to 2.86 Å and 3 F at 2.66 to 2.84 Å, where F had 4 Y at 2.43 Å, 3 F at 2.59 Å and 3 O at 2.72 Å, and lies 0.4 Å off the site.", "In the study in r²SCAN, the last hole at a charge of +2 is bound hardly more deeply, if at all, than one that traps itself in the perfect crystal, which gains 0.97 eV with its self-interaction avoided. So it may belong or pass to the host, and that charge may not be stable. HSE06 often makes so wide a gap too narrow, by a few tenths of an eV or, in the widest, by over 2 eV, so levels may lie further from one edge or both than is given, and one just inside the true gap may be missed."], "on DD-RSH-CAM": ["Our DFT code then relaxed the perfect cell and nine of the defect's structures in DD-RSH-CAM, on the same lattice. The perfect cell's atoms moved by up to 0.01 Å, which gained 0.02 eV, and the defect's structures were given the same moves beforehand. The valence-band top and the gap of 8.52 eV are DD-RSH-CAM's by our DFT code for the crystal's own cell, whose atoms were relaxed likewise, but on a k-mesh and with its symmetry kept. That hardly changed the gap. DD-RSH-CAM's share of exact exchange falls from 100% at short range to 31% at long range, which is the inverse of the crystal's electronic permittivity, and is half way between at 0.3 Å.", "The study in r²SCAN has these doubts. At a charge of −2, but for the move of the conduction-band bottom to HSE06's, electrons are bound hardly more deeply than in the perfect crystal, if at all, and may lie on the host. So that charge isn't counted. By this method a hole also traps itself in the perfect crystal, by 0.97 eV, so no more than the rest of its depth binds it to the defect. Whether a charge more negative than 0 is stable isn't known, since that turns on an energy that this method can't give. The hybrid started only from its structures and what those became in the other hybrid, so a level beside a charge of −2 isn't settled here either.", "At each structure's end our DFT code searched for a lower electronic state, with the net spin free. The atoms were held in that search, so it can miss a state that is lower only once they have moved. For the states that count it found none more than 0.03 eV lower.", "At a charge of +3 the defect was also relaxed from the structure and spin that it has in HSE06, which gave no clearly lower state that it holds tightly.", "With r²SCAN, VASP also relaxed the states that are stable or nearly so in a larger supercell, of 132 atoms whose images lie 12.8 Å apart, and corrected them likewise. That changed their energies by +0.07 eV at +2, −0.05 eV at +1, −0.10 eV at 0, −0.05 eV at −1 and −0.09 eV at −2. DD-RSH-CAM wasn't run in that cell, and its energies at those charges are given the same changes. Any other charge takes the change of the nearest one that was repeated without a trapped carrier, or of that one's earlier structure where the larger cell chose another. Where its own hole is spread and not trapped, that state takes the change of the one without it.", "As the Fermi level rises through the gap, the defect's charge seems to go from +4 to +3, then +2, then +1, then 0, then −2. (+4/+3) lies 0.75 eV above the valence-band top and 7.77 eV below the conduction-band bottom. (+3/+2) lies 1.19 eV above the valence-band top and 7.33 eV below the conduction-band bottom. (+2/+1) lies 2.09 eV above the valence-band top and 6.43 eV below the conduction-band bottom. (+1/0) lies 2.23 eV above the valence-band top and 6.29 eV below the conduction-band bottom. (0/−2) isn't settled, and came out 7.44 eV above the valence-band top and 1.08 eV below the conduction-band bottom. It takes more than one electron at once, but there the charge −1 lies 0.00 eV higher, so near that a negative U isn't shown.", "Counting from the valence-band top, the study from r²SCAN's energies, in HSE06's gap of 6.6 eV, has (+2/+1) unsettled at 0.77 eV; (+1/0) at 1.32 eV; (0/−2) at 6.09 eV. That puts (+1/0) 5.32 eV and (0/−2) 0.55 eV below HSE06's conduction-band bottom. That study's energy at a charge of +1 isn't plain r²SCAN's, whose self-interaction tends to spread a carrier. The trapped hole's energy is taken from its orbital, as calculated in the same structure without that carrier. Not all of that study's levels are settled.", "At a charge of 0, it has 4 Y at 2.63 to 2.70 Å, 3 F at 2.72 Å and 3 O at 2.88 to 2.91 Å, where F had 4 Y at 2.43 Å, 3 F at 2.59 Å and 3 O at 2.72 Å. At a charge of +1, with one unpaired electron and 75% of the atoms' spin on one O, it has 3 O at 2.53 to 2.97 Å, 4 Y at 2.65 to 2.85 Å and 3 F at 2.68 to 2.87 Å, where F had 4 Y at 2.43 Å, 3 F at 2.59 Å and 3 O at 2.72 Å, and lies 0.4 Å off the site. At a charge of +2, it has 2 O at 1.98 to 2.01 Å and 2 F at 2.56 Å, where F had 4 Y at 2.43 Å, 3 F at 2.59 Å and 3 O at 2.72 Å (of which 4 Y are now 2.80 to 4.49 Å away, 2 O are now 4.03 Å away and 1 F is now 3.93 Å away), and lies 2.0 Å off the site. At a charge of −2, it has 4 Y at 2.62 to 2.80 Å, 3 F at 2.71 to 2.74 Å and 3 O at 2.89 to 3.04 Å, where F had 4 Y at 2.43 Å, 3 F at 2.59 Å and 3 O at 2.72 Å, and lies 0.3 Å off the site. At a charge of +3, with one unpaired electron and 76% of the atoms' spin on two O, it has 2 O at 1.88 to 1.91 Å and 2 F at 2.52 to 2.55 Å, where F had 4 Y at 2.43 Å, 3 F at 2.59 Å and 3 O at 2.72 Å (of which 4 Y are now 2.77 to 4.26 Å away, 2 O are now 3.86 Å away and 1 F is now 3.77 Å away), and lies 1.8 Å off the site.", "The defect's own relaxation in DD-RSH-CAM gained 2.42 eV at +4, 0.69 eV at +3, 0.09 eV at +2, 0.07 eV at +1, 0.02 eV at 0, 0.03 eV at −1 and 0.04 eV at −2. With self-interaction taken out, the study in r²SCAN traps a hole 1.32 eV from the valence-band top, at a charge of +1. Methods can differ by half an eV or more on such a carrier, even on one structure.", "At a charge of +1 the defect can capture an electron from the conduction-band bottom, which frees 6.29 eV. The atoms then move, by 5.0 amu^½ Å in mass-weighted distance, and give 1.80 eV to phonons, so the emission peaks at 4.49 eV. Of that relaxation, 0.42 eV is the correction for the cell's size, mostly for the ions' polarisation beyond it. The motion and its forces are only those within the cell. By the forces that set off that motion, the phonons' mean energy is 41 meV, and so the Huang–Rhys factor is 44. That makes the band 0.64 eV wide at half its height in the cold, and 0.79 eV at 300 K. The two states' parabolas cross 2.8 eV up, which is the classical barrier to capture without light. Any error in DD-RSH-CAM's gap passes into these energies. Stiff modes rule the phonons' mean energy, so the Huang–Rhys factor is a lower bound. This hybrid's light, as it's calculated here, wasn't checked against measurement.", "The charge +1 is stable by only 0.07 eV, which is within this method's error, so it may not be stable at all. In the study in r²SCAN, the last hole at a charge of +2 is bound hardly more deeply, if at all, than one that traps itself in the perfect crystal, which gains 0.97 eV with its self-interaction avoided. So it may belong or pass to the host, and that charge may not be stable. In our tests on oxides of Zn, Cd or main-group metals, DD-RSH-CAM's gap was usually wider than the measured one, in nine of them by 0.7 eV on average. So this gap may be too wide, and levels may lie nearer one edge or both than is given.", "The search can miss holes that are trapped on separate anions, and the hybrid was given a further start for them only where its notes say so, on one choice of atoms. So a state with several holes may lie lower than any here, by some tenths of an eV or more, which would move or add levels on the valence band's side.", "No charge more positive than +4 was calculated, though it may reach one, so a level may be missing, and the formation energy too high."]}, "run_times": ["HSE06 single point, with a search for lower states, in our DFT code, 2 runs (66 atoms): 251 to 319 s each on 8 vCPUs (AMD EPYC).", "HSE06 relaxation, with a search for lower states, in our DFT code, 12 runs (66 atoms): 174 to 2,220 s each on 8 vCPUs (AMD EPYC, Intel Xeon).", "HSE06 band edges of the host in our DFT code (6 atoms): 12 s on 16 vCPUs (AMD EPYC).", "HSE06 relaxation of the host's own cell in our DFT code (6 atoms): 43 s on 8 vCPUs (AMD EPYC).", "HSE06 band edges of the host in our DFT code (6 atoms): 22 s on 8 vCPUs (AMD EPYC).", "DD-RSH-CAM single point, with a search for lower states, in our DFT code, 2 runs (66 atoms): 197 to 415 s each on 8 vCPUs (AMD EPYC).", "DD-RSH-CAM relaxation, with a search for lower states, in our DFT code, 11 runs (66 atoms): 368 to 9,777 s each on 8 vCPUs (AMD EPYC, Intel Xeon).", "DD-RSH-CAM band edges of the host in our DFT code (6 atoms): 27 s on 16 vCPUs (AMD EPYC).", "DD-RSH-CAM relaxation of the host's own cell in our DFT code (6 atoms): 59 s on 8 vCPUs (AMD EPYC).", "DD-RSH-CAM band edges of the host in our DFT code (6 atoms): 104 s on 8 vCPUs (Intel Xeon).", "HSE06 single point of a reference in our DFT code, 2 runs (2 to 4 atoms): 5 to 15 s each on 8 vCPUs (AMD EPYC).", "r²SCAN single point, with a search for lower states, in our DFT code, 5 runs (66 atoms): 31 to 69 s each on 8 vCPUs (AMD EPYC).", "r²SCAN single point of a reference in our DFT code, 2 runs (2 to 4 atoms): 4 to 5 s each on 8 vCPUs (AMD EPYC, Intel Xeon)."]}